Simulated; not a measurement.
{"formula": "YAgSnTe3", "space_group": "Cmcm", "property": "orbital make-up of the electronic states", "method": {"name": "r²SCAN+rVV10, with Löwdin's projections of the states", "program": "our DFT code", "known_error": "In our tests on 61 crystals, our DFT code and VASP agreed within 0.05 eV on a centre and 1 point on a share nine times in ten, but another choice of orbitals often changes a share by 10 to 60% of itself, and typically moves a centre by 0.1 eV, or by 0.3 for an early metal's d and 0.7 for a metal's p."}, "notes": ["Our DFT code projects the states on free atoms' orbitals, made orthogonal by Löwdin's method, and our own script averages over energy, so counts and shares are approximate.", "A shell's centre is the mean energy of the middle 80% of its filled states, over all its element's atoms, and its marks are the means around their 10% and 90% points. Its count includes its share of the bonds, so a formally empty shell has one too.", "Energies are from the valence-band top, and states are counted down to −12 eV, or −17 for Y 4d, Sn 5s, Sn 5p, Te 5s and Te 5p. A shell may have gaps between its marks, so its centre is a mean and needn't be a level. Weight in a distant band can pull a mark far out, and the centre too.", "The shares of the highest filled and the lowest empty state are means over any states that are degenerate with them. Those within 0.3 eV can differ, since a flatter band nearby can outweigh that state.", "The rest of the states lies in shells that aren't named, such as most elements' outer s, or in no orbital, as between the atoms. Most metals' empty p shells aren't projected on, so their neighbours' counts and shares take in part of that weight.", "The d shell of Y is wide enough to take in part of the neighbours' states, so its weight in the filled states can be too high.", "These states are calculated without spin–orbit coupling, which would split Sn 5p and Te 5p.", "The remaining notes are on the crystal's structure and ground state.", "r²SCAN+rVV10 puts Cu's and Ag's filled d levels too high, so such a compound's gap is typically 0.6 to 1.1 eV too narrow, and can close."], "values": {"filled_shells": {"Ag 4d": {"electrons_per_atom": 9.8, "centre_eV": -4.58, "lower_mark_eV": -5.0, "upper_mark_eV": -2.9}, "Y 4d": {"electrons_per_atom": 1.9, "centre_eV": null, "lower_mark_eV": null, "upper_mark_eV": -1.0}, "Sn 5s": {"electrons_per_atom": 1.9, "centre_eV": -6.3, "lower_mark_eV": -8.5, "upper_mark_eV": -1.5}, "Sn 5p": {"electrons_per_atom": 1.7, "centre_eV": null, "lower_mark_eV": null, "upper_mark_eV": -1.5}, "Te 5s": {"electrons_per_atom": 1.8, "centre_eV": -11.12, "lower_mark_eV": -11.7, "upper_mark_eV": -7.9}, "Te 5p": {"electrons_per_atom": 4.5, "centre_eV": -2.49, "lower_mark_eV": -5.0, "upper_mark_eV": -0.8}}, "shares_within_0.3_eV_of_the_valence_band_top_percent": {"Te 5p": 73, "Ag 4d": 7, "Sn 5s": 7, "Y 4d": 6, "Sn 5p": 3, "Te 5s": 1, "the rest": 3}, "shares_within_0.3_eV_of_the_conduction_band_bottom_percent": {"Sn 5p": 45, "Y 4d": 29, "Te 5p": 12, "Ag 4d": 2, "Te 5s": 1, "the rest": 11}, "shares_of_the_highest_filled_state_percent": {"Te 5p": 67, "Sn 5s": 10, "Y 4d": 10, "Ag 4d": 7, "Sn 5p": 2, "the rest": 3}, "shares_of_the_lowest_empty_state_percent": {"Sn 5p": 48, "Y 4d": 28, "Te 5p": 9, "Ag 4d": 2, "the rest": 13}}, "structure": {"cell": {"a": 4.31, "b": 14.525, "c": 11.168}, "sites": [["Ag", "4c", 0, 0.4746, 0.25], ["Y", "4a", 0, 0, 0], ["Sn", "4c", 0, 0.7681, 0.25], ["Te", "4c", 0, 0.098, 0.25], ["Te", "8f", 0, 0.3532, 0.0584]], "relaxed_in": "r²SCAN+rVV10", "starting_structure": "a calculated one from the Open Quantum Materials Database"}, "ground_state": {"method": "r²SCAN+rVV10", "program": "our DFT code", "energy_above_hull_meV_per_atom": 54, "magnetic_order": "none"}, "notes_on_the_results": {"notes": ["Part of Y 4d lies far down, among the s bands, which pull its lower mark down to −9.1 eV, and can pull its centre too, which comes out at −2.86 eV, so neither is given as a value.", "Part of Sn 5p lies far down, among the s bands, which pull its lower mark down to −10.1 eV, and can pull its centre too, which comes out at −3.82 eV, so neither is given as a value."]}, "run_times": {"this_property": ["Our DFT code, r²SCAN+rVV10 single point with density of states (12 atoms, 147 k-points, 980-point k-mesh for the density of states): 41 s on 16 vCPUs (AMD EPYC)."]}}